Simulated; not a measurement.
{"formula": "C10H4Br4N2", "space_group": "P-1", "property": "relaxed structure and formation energy", "method": {"name": "r²SCAN+rVV10", "program": "dft", "known_error": "On molecular and organic crystals with hydrogen in our tests, none with a Hubbard U, it put 14 formation energies 0.1 eV per atom below their measured enthalpies, and made volumes 5% too small, on average. Its competing phases and elements may have used any of our builds. Put on one zero, their energies agreed within 0.13 meV per atom in nine of ten, but about one magnetic run in fifty ended in another state."}, "notes": ["The hull is built from a list of measured and predicted phases of these elements, in the same method. Most of those were relaxed by a learned potential and then loosely by DFT, which in a few left the potential's cell as it was.", "The formation energy leaves out zero-point energy, which matters with so much hydrogen.", "The cohesive energy is relative to free atoms, and not to free molecules.", "An organic compound can lie far above the hull and still keep, since its bonds change only over high barriers.", "The groups are judged by their atoms' distances, and leave out bonds to metals.", "A label such as C1 counts that element's sites, in the structure's order.", "The formation energy is relative to graphite, H₂ molecules, N₂ molecules and solid Br₂.", "Our list of phases has no other structure of this formula, so none was compared.", "In a crystal of molecules, the gap in r²SCAN+rVV10 was typically 35 to 45% narrower than by G₀W₀ in our tests."], "structure": {"cell": {"a": 7.388, "b": 7.887, "c": 10.969, "alpha": 96.4, "beta": 105.55, "gamma": 95.65}, "sites": [["C", "2i", 0.0032, 0.2118, 0.2624], ["C", "2i", 0.0268, 0.6343, 0.7867], ["C", "2i", 0.1298, 0.4683, 0.199], ["C", "2i", 0.1524, 0.9025, 0.7156], ["C", "2i", 0.1875, 0.1695, 0.2953], ["C", "2i", 0.188, 0.8937, 0.596], ["C", "2i", 0.2727, 0.028, 0.8098], ["C", "2i", 0.332, 0.2817, 0.2783], ["C", "2i", 0.4118, 0.1363, 0.7826], ["C", "2i", 0.4302, 0.1129, 0.6595], ["H", "2i", 0.2171, 0.0535, 0.3372], ["H", "2i", 0.4774, 0.2542, 0.3039], ["H", "2i", 0.4622, 0.8066, 0.3665], ["H", "2i", 0.5046, 0.2347, 0.855], ["N", "2i", 0.3032, 0.4285, 0.2303], ["N", "2i", 0.3207, 0.9913, 0.5674], ["Br", "2i", 0.0358, 0.7233, 0.4611], ["Br", "2i", 0.0978, 0.6786, 0.1321], ["Br", "2i", 0.2503, 0.0501, 0.978], ["Br", "2i", 0.2719, 0.5682, 0.8254]], "relaxed_in": "r²SCAN+rVV10", "before_relaxation": {"source": "a measured one from the Crystallography Open Database", "space_group": "P-1", "cell": {"a": 7.437, "b": 7.952, "c": 11.059, "alpha": 96.16, "beta": 105.83, "gamma": 96.03}, "sites": [["C", "2i", 0.0015, 0.2147, 0.2631], ["C", "2i", 0.029, 0.6333, 0.7862], ["C", "2i", 0.127, 0.4693, 0.1998], ["C", "2i", 0.1541, 0.9013, 0.7154], ["C", "2i", 0.1852, 0.1734, 0.2959], ["C", "2i", 0.1889, 0.8929, 0.5969], ["C", "2i", 0.2717, 0.0268, 0.8093], ["C", "2i", 0.3284, 0.2859, 0.2784], ["C", "2i", 0.41, 0.1358, 0.7825], ["C", "2i", 0.4284, 0.1132, 0.6608], ["H", "2i", 0.2112, 0.0705, 0.3294], ["H", "2i", 0.4533, 0.258, 0.3018], ["H", "2i", 0.4773, 0.8126, 0.358], ["H", "2i", 0.4893, 0.2231, 0.8456], ["N", "2i", 0.3003, 0.4321, 0.2303], ["N", "2i", 0.3205, 0.9921, 0.568], ["Br", "2i", 0.0391, 0.7241, 0.4626], ["Br", "2i", 0.0943, 0.677, 0.1325], ["Br", "2i", 0.2476, 0.0475, 0.9752], ["Br", "2i", 0.2723, 0.5697, 0.826]]}}, "values": {"formation_energy_eV_per_atom": 0.124, "energy_above_hull_meV_per_atom": 313, "cohesive_energy_eV_per_atom": 4.97, "band_gap_eV": 3.71, "gap_is_direct": false, "least_direct_gap_eV": 3.82, "density_g_per_cm3": 2.58, "volume_Å3_per_atom": 15.16, "magnetic_order": "none", "covalent_groups_of_non_metals_per_formula_unit": {"C10H4Br4N2": 1}, "dimensions_of_bonding": 0, "is_polar": false, "nearest_neighbours_Å": {"C–H": 1.08, "C–N": 1.31, "C–C": 1.38, "C–Br": 1.89}, "neighbours": {"C1 and C4": "3 C at 1.39 to 1.48 Å", "C2 and C7": "2 C at 1.39 to 1.40 Å (118 to 121° apart) and 1 Br at 1.89 Å", "C3 and C6": "1 N at 1.31 Å, 1 C at 1.40 Å (N–C–C 124 to 126°) and 1 Br at 1.90 Å", "C5 and C9": "1 H at 1.08 Å and 2 C at 1.38 to 1.40 Å (C–C–C 118 to 119°)", "C8 and C10": "1 H at 1.08 to 1.09 Å, 1 N at 1.34 Å and 1 C at 1.38 to 1.39 Å (N–C–C 123°)", "H1, H2, H3 and H4": "1 C at 1.08 to 1.09 Å", "N1 and N2": "2 C at 1.31 to 1.34 Å (118° apart)", "Br1, Br2, Br3 and Br4": "1 C at 1.89 to 1.90 Å"}, "lowest_mixture_of_other_formulas": [{"formula": "C", "share_of_atoms": 0.5}, {"formula": "NH4Br3", "space_group": "Pnma", "share_of_atoms": 0.4, "formation_energy_eV_per_atom": -0.467, "structure_is_by_analogy": true}, {"formula": "N2", "space_group": "P4_2/mnm", "share_of_atoms": 0.05, "formation_energy_eV_per_atom": -0.047, "structure_is_from": "the Materials Project"}, {"formula": "Br2", "share_of_atoms": 0.05}], "energy_above_that_mixture_meV_per_atom": 313}, "measured": ["Measured at 110 K: a = 7.437 Å, b = 7.952 Å, c = 11.059 Å, α = 96.16°, β = 105.83° and γ = 96.03° (Journal of Organic Chemistry, 2010; COD 4025412). The relaxed volume is 2.1% smaller. In the measured cell, the relaxed fractional coordinates put every atom but H within 0.05 Å of its measured place, and every H within 0.19 Å. A measured place of H is often rough, above all where it was found with X-rays, which hardly see H and put it too near the atom that it is bonded to.", "Measured: volume 15.48 Å³/atom (110 K, diffraction)."], "notes_on_the_results": {"notes": ["DFT reaches this structure both by itself and after a learned potential has taken the relaxation's first steps. No distortion of lower symmetry was looked for, except any that an order of spins or orbitals brings, so the crystal may be unstable against one.", "The strongest bonds, judged by their lengths, form separate C₁₀H₄N₂Br₄ groups, and the shortest contact between those is H–N at 2.55 Å. Between atoms other than H it is N–Br at 3.35 Å.", "No moments survive from a start with parallel spins.", "The band gap is indirect, from the zone-boundary point k = (−0.5, 0.5, 0.5) to the zone-boundary point k = (0, 0.5, 0). The least direct gap lies at a point near k = (0.42, −0.33, 0.31). Here k is in the reciprocal axes of the conventional cell."]}, "run_times": {"relaxation_and_ground_state": ["The learned potential PET-MAD, first guess at the structure, which DFT may not use (40 atoms): 22 s on 4 vCPUs (Intel Xeon).", "r²SCAN+rVV10 single point, 2 runs (40 atoms, 18 k-points, spin-polarised): 12 to 13 s each on 16 vCPUs (AMD EPYC).", "r²SCAN+rVV10 relaxation, 4 runs (40 atoms): from 15 s (12 k-points, 5 steps) to 28 s (18 k-points, 12 steps) on 16 vCPUs (AMD EPYC), summing to 84 s.", "r²SCAN+rVV10 single point with band energies, 2 runs (40 atoms, 18 k-points): 19 s (bands at 44 k-points) and 22 s (bands at 82 k-points) on 16 vCPUs (AMD EPYC).", "Together these used 41 vCPU-minutes."]}}